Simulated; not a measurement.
{"material": "Mo(110) on Ti-ended TiB₂(0001) (aluminium diboride structure)", "family": "metal films on borides", "design": {"metal": "Mo(110)", "substrate": "TiB2(0001):Ti"}, "interface": "Mo(110) on Ti-ended TiB₂(0001) (aluminium diboride structure)", "metal_structure": "bcc", "model": "A clean film on a clean face, at 0 K. It is strained to a common cell with at least six of its atoms to a layer, and never to a smaller one or a multiple of that, even where the two lattices match, so it usually meets the face at many different sites. The work of adhesion is the work to part them, or twice the metal's surface energy if that is less. The contact angle follows from it by the Young–Dupré equation.", "method": "r²SCAN+rVV10 with PAW at 450 eV, in the DFT code. The learned potential PET-MAD searched for the face's reconstruction and the film's placing, and DFT relaxed the lowest that it found, with the ceramic's lower half held and the film's outer layers rigid. There is no dipole correction. Each material's crystal and surface energy, and an insulator's band edges, were calculated once beforehand, and aren't among this design's timed runs.", "check_against_measurements": {"summary": "The work of adhesion was compared with published wetting, mostly read at second hand (Samsonov 1973, Passerone 2006 and 2007, and others). Nearly all is of liquid drops, whose works were divided by 0.78, the median ratio of the liquids' measured tensions to the calculated surface energies. On 18 pairs, changes were 1.21 J/m² off, against 1.36 for predicting none. All 18 were calculated to wet fully, though 13 were measured at over 90°, perhaps on oxidised faces. Each value is then twice the metal's surface energy, whatever the substrate. With one disputed pair, Cu on TiB₂, the method is no better than predicting no change. The height is unchecked. Those pairs are all on TiB₂, ZrB₂ and HfB₂, so the other borides are unchecked, as are films of Sb, Bi and compounds.", "properties": {"work of adhesion": {"bar": "missed, with an error in a change of 1.21 J/m² where at most 0.45 was allowed, and 55% of signs right where 80% were needed", "least_change_taken_as_resolved": "1.3 J/m²"}}}, "work_of_adhesion_J_per_m2": 5.71, "work_to_part_J_per_m2": 5.71, "work_to_part_before_sides_relax_J_per_m2": 5.83, "work_to_part_by_PET_MAD_J_per_m2": 5.51, "contact_angle_degrees": 46, "metal_surface_energy_J_per_m2": 3.37, "ceramic_surface_energy_mean_of_both_faces_J_per_m2": 4.68, "first_layer_above_highest_ceramic_atom_angstrom": 2.32, "first_layer_to_nearest_ceramic_atom": {"Mo–Ti": {"least_angstrom": 2.71, "mean_angstrom": 2.73}, "Mo–B": {"least_angstrom": 3.93, "mean_angstrom": 3.95}}, "area_angstrom2": 63.3, "film_principal_strains": [0.0232, -0.0163], "angle_as_laid_between_film_shortest_in_plane_bond_and_face_shortest_repeat_degrees": 0.0, "k_mesh": [5, 2, 1], "structure_relaxed_by_PET_MAD": {"cell_angstrom": [[4.534, 2.618, 0.0], [-6.045, 10.47, 0.0], [0.0, 0.0, 27.995]], "elements": ["Ti", "Ti", "Ti", "Ti", "Ti", "Ti", "Ti", "Ti", "B", "B", "B", "B", "B", "B", "B", "B", "B", "B", "B", "B", "B", "B", "B", "B", "Ti", "Ti", "Ti", "Ti", "Ti", "Ti", "Ti", "Ti", "B", "B", "B", "B", "B", "B", "B", "B", "B", "B", "B", "B", "B", "B", "B", "B", "Ti", "Ti", "Ti", "Ti", "Ti", "Ti", "Ti", "Ti", "B", "B", "B", "B", "B", "B", "B", "B", "B", "B", "B", "B", "B", "B", "B", "B", "Mo", "Mo", "Mo", "Mo", "Mo", "Mo", "Mo", "Mo", "Mo", "Mo", "Mo", "Mo", "Mo", "Mo", "Mo", "Mo", "Mo", "Mo", "Mo", "Mo", "Mo", "Mo", "Mo", "Mo", "Mo", "Mo", "Mo", "Mo", "Mo", "Mo", "Mo", "Mo", "Mo", "Mo", "Mo", "Mo"], "positions_angstrom": [[-4.472, 7.934, 13.482], [-2.982, 10.526, 13.478], [-3.025, 5.227, 13.479], [-1.466, 7.919, 13.491], [-1.563, 2.542, 13.482], [-0.046, 5.166, 13.488], [-6.038, 10.477, 13.478], [1.485, 2.574, 13.479], [0.023, 8.741, 11.879], [-2.994, 8.748, 11.869], [1.491, 6.091, 11.895], [-1.509, 6.107, 11.889], [3.007, 3.48, 11.867], [-0.026, 3.471, 11.883], [-1.493, 11.36, 11.862], [1.513, 0.877, 11.86], [-3.003, 6.998, 11.896], [-1.482, 9.62, 11.886], [-1.534, 4.348, 11.878], [-0.006, 6.981, 11.888], [-0.013, 1.733, 11.861], [1.486, 4.343, 11.868], [-4.513, 9.614, 11.87], [-3.018, 12.217, 11.861], [-4.52, 7.859, 10.263], [-3.012, 10.475, 10.258], [-3.023, 5.236, 10.268], [-1.502, 7.858, 10.267], [-1.523, 2.614, 10.262], [-0.009, 5.232, 10.266], [0.002, 0.002, 10.256], [1.504, 2.616, 10.258], [0.0, 8.725, 8.652], [-3.022, 8.725, 8.652], [1.511, 6.108, 8.652], [-1.511, 6.108, 8.652], [3.022, 3.49, 8.652], [0.0, 3.49, 8.652], [-1.511, 11.343, 8.652], [1.511, 0.872, 8.652], [-3.022, 6.98, 8.652], [-1.511, 9.598, 8.652], [-1.511, 4.363, 8.652], [0.0, 6.98, 8.652], [0.0, 1.745, 8.652], [1.511, 4.363, 8.652], [-4.534, 9.598, 8.652], [3.023, 1.745, 8.652], [-4.534, 7.853, 6.996], [-3.022, 10.47, 6.996], [-3.022, 5.235, 6.996], [-1.511, 7.853, 6.996], [-1.511, 2.618, 6.996], [0.0, 5.235, 6.996], [0.0, 0.0, 6.996], [1.511, 2.618, 6.996], [0.0, 8.725, 5.5], [-3.022, 8.725, 5.5], [1.511, 6.108, 5.5], [-1.511, 6.108, 5.5], [3.022, 3.49, 5.5], [0.0, 3.49, 5.5], [-1.511, 11.343, 5.5], [1.511, 0.872, 5.5], [-3.022, 6.98, 5.5], [-1.511, 9.598, 5.5], [-1.511, 4.363, 5.5], [0.0, 6.98, 5.5], [0.0, 1.745, 5.5], [1.511, 4.363, 5.5], [-4.534, 9.598, 5.5], [3.023, 1.745, 5.5], [0.062, 13.236, 15.767], [-1.335, 10.875, 15.788], [1.836, 11.175, 15.835], [-1.658, 15.356, 15.784], [-3.06, 12.989, 15.766], [-3.5, 17.38, 15.843], [-0.285, 17.684, 15.826], [-5.507, 19.339, 15.84], [-2.234, 19.672, 15.834], [1.679, 13.408, 18.01], [0.329, 11.075, 18.024], [-1.008, 8.746, 18.044], [-0.138, 15.445, 18.006], [-1.497, 13.117, 17.999], [-1.979, 17.49, 18.039], [-3.32, 15.158, 18.02], [-3.852, 19.513, 18.067], [-5.178, 17.196, 18.062], [0.1, 13.265, 20.273], [-1.243, 10.938, 20.273], [1.947, 11.229, 20.273], [-1.747, 15.301, 20.273], [-3.09, 12.974, 20.273], [-3.594, 17.337, 20.273], [-0.403, 17.628, 20.273], [-5.441, 19.373, 20.273], [-2.251, 19.664, 20.273], [1.696, 13.411, 22.495], [0.352, 11.084, 22.495], [-0.991, 8.757, 22.495], [-0.152, 15.446, 22.495], [-1.495, 13.12, 22.495], [-1.999, 17.482, 22.495], [-3.342, 15.156, 22.495], [-3.846, 19.518, 22.495], [-5.189, 17.192, 22.495]]}, "structure_relaxed_by_DFT": {"cell_angstrom": [[4.534, 2.618, 0.0], [-6.045, 10.47, 0.0], [0.0, 0.0, 27.995]], "elements": ["Ti", "Ti", "Ti", "Ti", "Ti", "Ti", "Ti", "Ti", "B", "B", "B", "B", "B", "B", "B", "B", "B", "B", "B", "B", "B", "B", "B", "B", "Ti", "Ti", "Ti", "Ti", "Ti", "Ti", "Ti", "Ti", "B", "B", "B", "B", "B", "B", "B", "B", "B", "B", "B", "B", "B", "B", "B", "B", "Ti", "Ti", "Ti", "Ti", "Ti", "Ti", "Ti", "Ti", "B", "B", "B", "B", "B", "B", "B", "B", "B", "B", "B", "B", "B", "B", "B", "B", "Mo", "Mo", "Mo", "Mo", "Mo", "Mo", "Mo", "Mo", "Mo", "Mo", "Mo", "Mo", "Mo", "Mo", "Mo", "Mo", "Mo", "Mo", "Mo", "Mo", "Mo", "Mo", "Mo", "Mo", "Mo", "Mo", "Mo", "Mo", "Mo", "Mo", "Mo", "Mo", "Mo", "Mo", "Mo", "Mo"], "positions_angstrom": [[-4.488, 7.923, 13.462], [-2.993, 10.52, 13.458], [-3.028, 5.226, 13.464], [-1.479, 7.898, 13.466], [-1.557, 2.546, 13.461], [-0.042, 5.176, 13.466], [-6.042, 10.475, 13.454], [1.486, 2.574, 13.456], [0.016, 8.736, 11.892], [-3.001, 8.741, 11.885], [1.493, 6.092, 11.892], [-1.512, 6.104, 11.895], [3.009, 3.479, 11.878], [-0.022, 3.472, 11.887], [-1.496, 11.354, 11.876], [1.512, 0.873, 11.874], [-3.01, 6.991, 11.892], [-1.49, 9.614, 11.889], [-1.531, 4.347, 11.89], [-0.005, 6.978, 11.894], [-0.013, 1.734, 11.874], [1.489, 4.345, 11.882], [-4.518, 9.609, 11.881], [-3.021, 12.216, 11.874], [-4.526, 7.857, 10.267], [-3.016, 10.474, 10.263], [-3.024, 5.234, 10.273], [-1.506, 7.855, 10.271], [-1.52, 2.612, 10.266], [-0.007, 5.231, 10.27], [0.001, -0.0, 10.261], [1.505, 2.614, 10.263], [0.0, 8.725, 8.652], [-3.022, 8.725, 8.652], [1.511, 6.108, 8.652], [-1.511, 6.108, 8.652], [3.022, 3.49, 8.652], [0.0, 3.49, 8.652], [-1.511, 11.343, 8.652], [1.511, 0.872, 8.652], [-3.022, 6.98, 8.652], [-1.511, 9.598, 8.652], [-1.511, 4.363, 8.652], [0.0, 6.98, 8.652], [0.0, 1.745, 8.652], [1.511, 4.363, 8.652], [-4.534, 9.598, 8.652], [3.023, 1.745, 8.652], [-4.534, 7.853, 6.996], [-3.022, 10.47, 6.996], [-3.022, 5.235, 6.996], [-1.511, 7.853, 6.996], [-1.511, 2.618, 6.996], [0.0, 5.235, 6.996], [0.0, 0.0, 6.996], [1.511, 2.618, 6.996], [0.0, 8.725, 5.5], [-3.022, 8.725, 5.5], [1.511, 6.108, 5.5], [-1.511, 6.108, 5.5], [3.022, 3.49, 5.5], [0.0, 3.49, 5.5], [-1.511, 11.343, 5.5], [1.511, 0.872, 5.5], [-3.022, 6.98, 5.5], [-1.511, 9.598, 5.5], [-1.511, 4.363, 5.5], [0.0, 6.98, 5.5], [0.0, 1.745, 5.5], [1.511, 4.363, 5.5], [-4.534, 9.598, 5.5], [3.023, 1.745, 5.5], [0.063, 13.246, 15.75], [-1.327, 10.9, 15.775], [1.852, 11.201, 15.81], [-1.667, 15.343, 15.766], [-3.064, 12.99, 15.748], [-3.522, 17.356, 15.809], [-0.302, 17.664, 15.804], [-5.494, 19.364, 15.803], [-2.24, 19.668, 15.788], [1.688, 13.414, 17.975], [0.338, 11.08, 17.986], [-1.006, 8.742, 18.003], [-0.144, 15.445, 17.973], [-1.495, 13.122, 17.968], [-1.98, 17.498, 17.997], [-3.326, 15.159, 17.983], [-3.851, 19.513, 18.025], [-5.179, 17.203, 18.022], [0.101, 13.265, 20.207], [-1.242, 10.939, 20.207], [1.948, 11.229, 20.207], [-1.746, 15.301, 20.207], [-3.089, 12.974, 20.207], [-3.593, 17.337, 20.207], [-0.402, 17.628, 20.207], [-5.44, 19.373, 20.207], [-2.25, 19.664, 20.207], [1.696, 13.411, 22.43], [0.353, 11.084, 22.43], [-0.99, 8.757, 22.43], [-0.151, 15.447, 22.43], [-1.494, 13.12, 22.43], [-1.998, 17.482, 22.43], [-3.341, 15.156, 22.43], [-3.845, 19.518, 22.43], [-5.188, 17.192, 22.43]]}, "run_times": ["search of a film's placings with PET-MAD (108 atoms): 42 s on 16 vCPUs (AMD EPYC).", "r²SCAN+rVV10 relaxation of a slab, 5 runs (36 to 108 atoms): 31 to 248 s each on 16 vCPUs (AMD EPYC, Intel Xeon)."]}